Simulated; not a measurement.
{"material": "amorphous GaYO₃ on Si", "family": "amorphous insulators on silicon, germanium and other cubic channels", "design": {"channel": "Si", "host": "Ga", "guest": "Y", "share": 0.5, "nitrogen": 0}, "what": "one cell of amorphous GaYO₃", "formula": "Ga22Y22O66", "method": "Quenched from the melt with the learned potential PET-MAD, which also gave the vibrations, and relaxed with its cell in r²SCAN (our DFT code). The gap with vibrations is from one snapshot, so its difference from the gap at rest is noisy. A gap is at Γ. It passes over one filled level for every 20 anions, and up to as many empty ones that are spread over fewer than ten atoms. The optical permittivity is from r²SCAN in VASP.", "check_against_measurements": {"summary": "This method failed its check, against internal photoemission from one group on 12 channels and photoemission from seven groups on silicon. Between channels, a change in the insulator's conduction edge over the channel's valence edge was 0.68 eV off (root mean square), where 0.5 was allowed and predicting no change gives 0.70. A change of insulator was 0.69 eV off for electrons, against 0.64, and 0.87 for holes, against 0.92. Without silica, both were about twice as far off as predicting no change. Against internal photoemission, the conduction edges of insulators other than silica lay 0.5 eV too low on silicon, on average, and 0.5 eV too high on germanium. Barriers for holes were 0.7 eV too high on average, and Al₂O₃'s and HfO₂'s on silicon 0.9 to 2.3 eV too high. Nine of the alloy channels weren't compared, SiGe among them. The channel's gap, which the barrier for electrons subtracts, is unchecked, as are the density, the permittivity and the bonds.", "properties": {}}, "caveats": ["By our own rule, a cell is partly crystallised if its cations' strongest Bragg peak is over half a perfect crystal's. Glassy ones have 0.15 to 0.4 of it, and some lie between.", "The hybrid's gaps of these glasses can miss those of real films by about 2 eV either way. Silica's is 9.9 eV against a measured 8.9 (Afanas'ev and Stesmans, 2000)."], "quench_ps": 14.4, "partly_crystallised": false, "density_g_cm3": 4.788, "optical_permittivity_zz": 3.409, "gap_ev": {"r2scan": 3.647, "hse06": 4.703, "dielectric_dependent_pbe0": 5.849, "dielectric_dependent_pbe0_with_vibrations": 5.676}, "cations": {"Ga": {"anions_around": 4.273, "median_bond_angstrom": 1.86}, "Y": {"anions_around": 6.227, "median_bond_angstrom": 2.289}}, "largest_force_left_ev_angstrom": 0.042, "structure_from_learned_potential": {"lattice_angstrom": [[11.626, 0.0, 0.0], [0.0, 11.626, 0.0], [0.0, 0.0, 11.626]], "sites_fractional": [["Y", 0.0748, 0.566, 0.7743], ["O", 0.2403, 0.5292, 0.4142], ["O", 0.3067, 0.3489, 0.6301], ["Y", 0.869, 0.1301, 0.9884], ["Ga", 0.4686, 0.6772, 0.2277], ["Y", 0.5935, 0.4639, 0.6832], ["O", 0.0124, 0.975, 0.5922], ["Ga", 0.9551, 0.6058, 0.2684], ["Ga", 0.4163, 0.2147, 0.3768], ["O", 0.3281, 0.924, 0.4854], ["Ga", 0.4939, 0.805, 0.7848], ["O", 0.2209, 0.1164, 0.1295], ["Y", 0.712, 0.9154, 0.7045], ["Ga", 0.7452, 0.9349, 0.4265], ["Ga", 0.1631, 0.136, 0.2764], ["Ga", 0.6805, 0.2094, 0.8011], ["O", 0.6355, 0.2789, 0.6707], ["Y", 0.6906, 0.2105, 0.4935], ["Ga", 0.6299, 0.7633, 0.0225], ["O", 0.7061, 0.56, 0.5696], ["O", 0.6097, 0.4107, 0.037], ["O", 0.2225, 0.5982, 0.6525], ["O", 0.5443, 0.5604, 0.3342], ["Y", 0.6076, 0.7079, 0.4835], ["O", 0.4221, 0.8417, 0.193], ["O", 0.4476, 0.1198, 0.2524], ["Ga", 0.2558, 0.2192, 0.7053], ["O", 0.8483, 0.3075, 0.5582], ["O", 0.0576, 0.5261, 0.1793], ["O", 0.713, 0.5011, 0.8165], ["O", 0.0585, 0.3814, 0.7939], ["O", 0.3134, 0.0831, 0.6585], ["O", 0.6218, 0.8575, 0.3566], ["Y", 0.9917, 0.8884, 0.2127], ["Y", 0.264, 0.8409, 0.3223], ["Y", 0.4663, 0.0104, 0.5885], ["O", 0.9831, 0.6433, 0.4169], ["O", 0.0588, 0.4538, 0.5394], ["O", 0.3672, 0.598, 0.1267], ["O", 0.3945, 0.704, 0.3781], ["Ga", 0.7493, 0.4281, 0.9471], ["O", 0.6378, 0.7465, 0.7649], ["O", 0.7596, 0.7134, 0.9576], ["O", 0.9048, 0.7152, 0.164], ["Y", 0.805, 0.6643, 0.7731], ["Y", 0.9721, 0.2564, 0.6887], ["O", 0.9746, 0.1072, 0.8194], ["O", 0.7124, 0.0745, 0.3314], ["Y", 0.8751, 0.4924, 0.5065], ["O", 0.4144, 0.2897, 0.0695], ["Ga", 0.8723, 0.6349, 0.0322], ["O", 0.2491, 0.8903, 0.9938], ["O", 0.1285, 0.9301, 0.8116], ["Ga", 0.3388, 0.4936, 0.6778], ["O", 0.7909, 0.2851, 0.8912], ["O", 0.987, 0.9998, 0.06], ["Y", 0.3327, 0.7438, 0.57], ["O", 0.2262, 0.2105, 0.8604], ["O", 0.2188, 0.4501, 0.9834], ["O", 0.7314, 0.0614, 0.8476], ["O", 0.6481, 0.1469, 0.105], ["O", 0.4453, 0.0291, 0.0306], ["O", 0.5511, 0.1894, 0.8922], ["Ga", 0.5815, 0.0267, 0.9284], ["O", 0.3805, 0.366, 0.378], ["O", 0.1256, 0.2093, 0.6011], ["O", 0.8463, 0.4932, 0.31], ["O", 0.1701, 0.6742, 0.9026], ["O", 0.6077, 0.6667, 0.1464], ["Ga", 0.99, 0.9644, 0.7483], ["Y", 0.5759, 0.9791, 0.219], ["Ga", 0.3721, 0.1459, 0.1157], ["Y", 0.1785, 0.035, 0.5271], ["O", 0.4823, 0.7753, 0.95], ["O", 0.0378, 0.2502, 0.0139], ["Ga", 0.395, 0.8755, 0.0397], ["Y", 0.1822, 0.6279, 0.0865], ["O", 0.9422, 0.5981, 0.8983], ["Ga", 0.2207, 0.8122, 0.8562], ["O", 0.0871, 0.2715, 0.2998], ["Ga", 0.1249, 0.5995, 0.4976], ["O", 0.8898, 0.8958, 0.3706], ["O", 0.14, 0.7697, 0.2061], ["O", 0.8257, 0.483, 0.0748], ["Ga", 0.1382, 0.3302, 0.9212], ["Y", 0.1384, 0.0577, 0.9598], ["O", 0.5087, 0.8199, 0.5989], ["Ga", 0.4021, 0.5229, 0.4086], ["O", 0.6692, 0.3155, 0.3187], ["O", 0.8591, 0.2209, 0.1578], ["Y", 0.986, 0.3529, 0.1659], ["O", 0.4474, 0.5573, 0.5676], ["O", 0.1567, 0.7632, 0.494], ["O", 0.6426, 0.922, 0.044], ["O", 0.4349, 0.4882, 0.8032], ["Y", 0.404, 0.4671, 0.9909], ["O", 0.5087, 0.1623, 0.4878], ["O", 0.7607, 0.8074, 0.544], ["O", 0.6939, 0.0306, 0.5579], ["Ga", 0.7289, 0.1979, 0.2346], ["Y", 0.9527, 0.802, 0.5319], ["Ga", 0.5657, 0.2588, 0.0331], ["O", 0.2632, 0.1645, 0.4016], ["O", 0.3393, 0.7948, 0.7538], ["O", 0.532, 0.9642, 0.7857], ["Y", 0.1924, 0.3444, 0.4561], ["O", 0.8818, 0.851, 0.749], ["O", 0.1275, 0.9888, 0.3249], ["O", 0.9488, 0.6327, 0.6469], ["Y", 0.6793, 0.4839, 0.2224]]}, "structure_after_r2scan": {"lattice_angstrom": [[12.135, 0.026, -0.081], [0.026, 11.454, 0.032], [-0.081, 0.032, 11.343]], "sites_fractional": [["Y", 0.0698, 0.5686, 0.7771], ["O", 0.2407, 0.5341, 0.4261], ["O", 0.3068, 0.344, 0.6325], ["Y", 0.8764, 0.1277, 0.9856], ["Ga", 0.4685, 0.6789, 0.2249], ["Y", 0.5882, 0.4673, 0.6862], ["O", 0.0096, 0.9799, 0.5902], ["Ga", 0.9514, 0.6054, 0.265], ["Ga", 0.4142, 0.2142, 0.3785], ["O", 0.3203, 0.919, 0.4783], ["Ga", 0.4955, 0.8021, 0.7701], ["O", 0.2298, 0.1093, 0.1299], ["Y", 0.7184, 0.918, 0.7094], ["Ga", 0.7492, 0.9343, 0.4263], ["Ga", 0.1698, 0.1387, 0.2762], ["Ga", 0.6874, 0.2151, 0.8039], ["O", 0.6394, 0.285, 0.6708], ["Y", 0.6908, 0.2119, 0.4961], ["Ga", 0.6299, 0.7626, 0.018], ["O", 0.7071, 0.555, 0.5724], ["O", 0.609, 0.4128, 0.0467], ["O", 0.2216, 0.5908, 0.6656], ["O", 0.5397, 0.5661, 0.3386], ["Y", 0.6093, 0.7104, 0.4962], ["O", 0.433, 0.845, 0.184], ["O", 0.4419, 0.1111, 0.2546], ["Ga", 0.2549, 0.2134, 0.707], ["O", 0.8503, 0.3046, 0.5593], ["O", 0.0524, 0.5247, 0.178], ["O", 0.7026, 0.5033, 0.8228], ["O", 0.058, 0.3808, 0.7957], ["O", 0.3102, 0.0749, 0.6615], ["O", 0.624, 0.8585, 0.3617], ["Y", 0.9983, 0.8876, 0.2194], ["Y", 0.2792, 0.8603, 0.2988], ["Y", 0.4559, 0.0088, 0.5875], ["O", 0.9873, 0.6481, 0.4134], ["O", 0.0566, 0.4496, 0.5342], ["O", 0.3649, 0.6029, 0.1246], ["O", 0.3798, 0.7037, 0.3663], ["Ga", 0.742, 0.4298, 0.9559], ["O", 0.6344, 0.7402, 0.7409], ["O", 0.7562, 0.7211, 0.9501], ["O", 0.9101, 0.7211, 0.1593], ["Y", 0.7988, 0.657, 0.7629], ["Y", 0.981, 0.2537, 0.6803], ["O", 0.9765, 0.1068, 0.8194], ["O", 0.7132, 0.0749, 0.3317], ["Y", 0.8748, 0.4909, 0.5088], ["O", 0.4164, 0.2874, 0.0679], ["Ga", 0.8673, 0.6422, 0.027], ["O", 0.2603, 0.8905, 0.9911], ["O", 0.128, 0.9266, 0.8092], ["Ga", 0.3378, 0.4908, 0.6826], ["O", 0.7909, 0.2879, 0.9007], ["O", 0.9931, 0.9979, 0.0621], ["Y", 0.3219, 0.7369, 0.5633], ["O", 0.221, 0.2058, 0.8641], ["O", 0.221, 0.4471, 0.9876], ["O", 0.7343, 0.0637, 0.8503], ["O", 0.6408, 0.149, 0.1126], ["O", 0.4493, 0.0313, 0.0201], ["O", 0.5591, 0.1944, 0.8894], ["Ga", 0.5844, 0.0304, 0.9249], ["O", 0.3763, 0.3685, 0.3713], ["O", 0.1307, 0.2052, 0.5988], ["O", 0.8431, 0.5006, 0.3135], ["O", 0.1623, 0.678, 0.9079], ["O", 0.6043, 0.6672, 0.1449], ["Ga", 0.9911, 0.9609, 0.7492], ["Y", 0.5784, 0.9819, 0.2191], ["Ga", 0.3743, 0.1409, 0.1107], ["Y", 0.1751, 0.0236, 0.529], ["O", 0.4903, 0.773, 0.9388], ["O", 0.041, 0.2479, 0.0188], ["Ga", 0.4046, 0.875, 0.0251], ["Y", 0.1821, 0.6249, 0.093], ["O", 0.934, 0.5985, 0.8936], ["Ga", 0.2246, 0.8097, 0.8525], ["O", 0.0926, 0.2727, 0.2992], ["Ga", 0.119, 0.5997, 0.4991], ["O", 0.8886, 0.8965, 0.3707], ["O", 0.1474, 0.7735, 0.2084], ["O", 0.8187, 0.4922, 0.08], ["Ga", 0.1382, 0.3288, 0.9249], ["Y", 0.1386, 0.0527, 0.9623], ["O", 0.4924, 0.8174, 0.5928], ["Ga", 0.398, 0.5268, 0.4063], ["O", 0.6761, 0.3194, 0.3211], ["O", 0.8584, 0.2181, 0.1574], ["Y", 0.9835, 0.3495, 0.1687], ["O", 0.4418, 0.5569, 0.5698], ["O", 0.1422, 0.7632, 0.525], ["O", 0.6409, 0.9232, 0.042], ["O", 0.4355, 0.485, 0.8075], ["Y", 0.3991, 0.4669, 0.9947], ["O", 0.5112, 0.1609, 0.4879], ["O", 0.7626, 0.8036, 0.5465], ["O", 0.7094, 0.0325, 0.5605], ["Ga", 0.7322, 0.2004, 0.2337], ["Y", 0.9498, 0.8025, 0.5361], ["Ga", 0.5628, 0.2614, 0.0361], ["O", 0.2676, 0.1637, 0.4045], ["O", 0.3409, 0.7956, 0.7522], ["O", 0.5401, 0.9637, 0.7786], ["Y", 0.1956, 0.3454, 0.4582], ["O", 0.8843, 0.8493, 0.7476], ["O", 0.1297, 0.9912, 0.3264], ["O", 0.9414, 0.6246, 0.6452], ["Y", 0.6783, 0.4915, 0.2281]]}, "run_times": ["r²SCAN and HSE06 on the channel's crystal in our DFT code (8 atoms): 26 s on 16 vCPUs (Intel Xeon).", "melt, quench and vibrations of the glass with PET-MAD, 6 runs (110 atoms): 2,255 to 2,352 s each on 4 vCPUs (AMD EPYC).", "r²SCAN relaxation of the glass in our DFT code, 6 runs (110 atoms): 158 to 882 s each on 16 vCPUs (AMD EPYC, Intel Xeon).", "levels of the glass in our DFT code, once with HSE06 and twice with dielectric-dependent PBE0, 6 runs (110 atoms): 280 to 1,529 s each on 16 vCPUs (AMD EPYC, Intel Xeon).", "melt and quench of the insulator on the channel with PET-MAD, 10 runs (224 atoms): 629 to 1,837 s each on 16 vCPUs (AMD EPYC, Intel Xeon).", "r²SCAN relaxation of the stack in our DFT code, 10 runs (224 atoms): 100 to 300 s each on 16 vCPUs (AMD EPYC, Intel Xeon)."]}